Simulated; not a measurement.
{"formula": "LaIn2GaI6", "space_group": "R3", "property": "orbital make-up of the electronic states", "method": {"name": "r²SCAN+rVV10, with Löwdin's projections of the states", "program": "our DFT code", "known_error": "In our tests on 61 crystals, our DFT code and VASP agreed within 0.05 eV on a centre and 1 point on a share nine times in ten, but another choice of orbitals often changes a share by 10 to 60% of itself, and typically moves a centre by 0.1 eV, or by 0.3 for an early metal's d and 0.7 for a metal's p."}, "notes": ["Our DFT code projects the states on free atoms' orbitals, made orthogonal by Löwdin's method, and our own script averages over energy, so counts and shares are approximate.", "A shell's centre is the mean energy of the middle 80% of its filled states, over all its element's atoms, and its marks are the means around their 10% and 90% points. Its count includes its share of the bonds, so a formally empty shell has one too.", "Energies are from the valence-band top, and states are counted down to −12 eV, or −17 for La 5d, In 5s, In 5p, Ga 4s, Ga 4p and I 5p. A shell may have gaps between its marks, so its centre is a mean and needn't be a level. Weight in a distant band can pull a mark far out, and the centre too.", "The shares of the highest filled and the lowest empty state are means over any states that are degenerate with them. Those within 0.3 eV can differ, since a flatter band nearby can outweigh that state.", "The rest of the states lies in shells that aren't named, such as most elements' outer s, or in no orbital, as between the atoms. Most metals' empty p shells aren't projected on, so their neighbours' counts and shares take in part of that weight.", "The d shell of La is wide enough to take in part of the neighbours' states, so its weight in the filled states can be too high.", "The f shell of La is empty in the free atom, so its count is mixed in from other states, and its weight in the filled states depends much on the projection.", "r²SCAN puts the empty f levels of La too low, so their share of the lowest empty states can be too high.", "These states are calculated without spin–orbit coupling, which would split I 5p and In 5p.", "The remaining notes are on the crystal's structure and ground state.", "The gap of a halide in r²SCAN+rVV10 is typically 25 to 35% too narrow, by our tests."], "values": {"filled_shells": {"La 5d": {"electrons_per_atom": 1.7, "centre_eV": null, "lower_mark_eV": null, "upper_mark_eV": -1.0}, "La 4f": {"electrons_per_atom": 0.2, "centre_eV": -1.5, "lower_mark_eV": -2.6, "upper_mark_eV": -0.4}, "In 5s": {"electrons_per_atom": 2.0, "centre_eV": -2.78, "lower_mark_eV": -4.5, "upper_mark_eV": -0.4}, "In 5p": {"electrons_per_atom": 0.9, "centre_eV": null, "lower_mark_eV": null, "upper_mark_eV": -1.6}, "Ga 4s": {"electrons_per_atom": 1.9, "centre_eV": -3.63, "lower_mark_eV": -5.2, "upper_mark_eV": -0.5}, "Ga 4p": {"electrons_per_atom": 1.1, "centre_eV": null, "lower_mark_eV": null, "upper_mark_eV": -1.9}, "I 5p": {"electrons_per_atom": 5.2, "centre_eV": -2.14, "lower_mark_eV": -3.6, "upper_mark_eV": -1.0}}, "shares_within_0.3_eV_of_the_valence_band_top_percent": {"I 5p": 55, "In 5s": 26, "Ga 4s": 11, "La 5d": 3, "La 4f": 1, "In 5p": 1, "Ga 4p": 1, "the rest": 2}, "shares_within_0.3_eV_of_the_conduction_band_bottom_percent": {"La 4f": 81, "La 5d": 9, "In 5p": 3, "Ga 4p": 3, "I 5p": 2, "the rest": 2}, "shares_of_the_highest_filled_state_percent": {"I 5p": 57, "Ga 4s": 20, "In 5s": 17, "La 4f": 2, "In 5p": 1, "La 5d": 1, "the rest": 2}, "shares_of_the_lowest_empty_state_percent": {"La 5d": 42, "La 4f": 28, "Ga 4p": 12, "In 5p": 11, "I 5p": 1, "the rest": 5}}, "structure": {"cell": {"a": 8.543, "c": 20.984}, "sites": [["La", "3a", 0, 0, 0], ["In", "3a", 0, 0, 0.2086], ["In", "3a", 0, 0, 0.6978], ["Ga", "3a", 0, 0, 0.4937], ["I", "9b", 0.0078, 0.3946, 0.2554], ["I", "9b", 0.0291, 0.6411, 0.7605]], "relaxed_in": "r²SCAN+rVV10", "starting_structure": "a calculated one from the Alexandria database"}, "ground_state": {"method": "r²SCAN+rVV10", "program": "our DFT code", "energy_above_hull_meV_per_atom": 103, "magnetic_order": "none"}, "notes_on_the_results": {"notes": ["Part of La 5d lies far down, among the s bands, which pull its lower mark down to −10.5 eV, and can pull its centre too, which comes out at −3.10 eV, so neither is given as a value.", "Part of In 5p lies far down, among the s bands, which pull its lower mark down to −12.3 eV, and can pull its centre too, which comes out at −3.63 eV, so neither is given as a value.", "Part of Ga 4p lies far down, among the s bands, which pull its lower mark down to −12.3 eV, and can pull its centre too, which comes out at −4.17 eV, so neither is given as a value."]}, "run_times": {"this_property": ["Our DFT code, r²SCAN+rVV10 single point with density of states (10 atoms, 4×4×4 k-mesh, 8×8×8 k-mesh for the density of states): 70 s on 16 vCPUs (Intel Xeon)."]}}